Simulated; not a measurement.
{"formula": "Ni2SbSe2", "space_group": "P6_3/mmc", "property": "electric field gradients and quadrupole couplings", "method": {"name": "r²SCAN+rVV10", "program": "our DFT code", "known_error": "In our tests on 74 crystals, 83 quadrupole couplings of various elements lay typically 10% from the measured ones, and within 25% four times in five, though small ones can be far off."}, "notes": ["The gradients are for atoms at rest. Vzz is the tensor's principal value of largest size. A coupling is the size of eQVzz/h, for the isotope's tabulated quadrupole moment Q (Stone, IAEA, INDC(NDS)-0833, 2021).", "Spin–orbit coupling is left out, which can move the gradients at and beside Sb. In our tests it moved some heavy elements' by next to nothing, and Bi's in Bi₂Se₃ by over half.", "The gradient at Ni is less sure than the known error says. In our repeats of gradients over 0.3 × 10²¹ V/m² that passed our other checks, our DFT code's and VASP's sizes differed by over a quarter at 17 of 48 sites of Ni and 12 of 44 of Ir, against 4% of all others."], "caution": "Some of these results are doubtful; see the notes after them.", "values": {"sites": {"Ni": {"Vzz_1e21_V_per_m2": 0.03}, "Sb": {"Vzz_1e21_V_per_m2": 16.8, "asymmetry": 0.0, "Vzz_axis": "along c", "isotope": "121Sb", "quadrupole_coupling_size_MHz": 220, "highest_NQR_line_MHz": 66.1}, "Se": {"Vzz_1e21_V_per_m2": 1.81, "asymmetry": 0.0}}}, "structure": {"cell": {"a": 3.734, "c": 14.951}, "sites": [["Ni", "4e", 0, 0, 0.1591], ["Sb", "2c", "1/3", "2/3", 0.25], ["Se", "4f", "1/3", "2/3", 0.5884]], "relaxed_in": "r²SCAN+rVV10", "starting_structure": "a calculated one from the Alexandria database"}, "ground_state": {"method": "r²SCAN+rVV10", "program": "our DFT code", "energy_above_hull_meV_per_atom": 29, "magnetic_order": "none"}, "notes_on_the_results": {"notes": ["By Löwdin's projections, Sb's p orbital along the axis of Vzz holds 1.00 electrons, and the two across it 1.15 each on average. These counts move charge from anions to cations, so they compare only between sites with like neighbours, and to about 0.03 electron. In our tests an imbalance of under 0.2 electron followed the gradient poorly.", "At Ni and Se, a coarser mesh of k-points may change the gradient by up to a quarter, or by 0.04 × 10²¹ V/m² where it is small.", "At Ni the asymmetry comes out as 0.00, and 61Ni's coupling and highest NQR line as 0.131 and 0.065 MHz. Only Vzz is given as a value, and it shows only that the gradient is near zero, since in a metal so small a one may be mostly the k-mesh's noise."]}, "run_times": {"this_property": ["Our DFT code, r²SCAN+rVV10 single point with electric field gradients, 2 runs (10 atoms): 12 s (1,445 k-points) and 23 s (2,904 k-points) on 16 vCPUs.", "Our DFT code, r²SCAN+rVV10 single point (10 atoms, 676 k-points): 34 s on 4 vCPUs (AMD EPYC).", "Together these used 12 vCPU-minutes."]}}